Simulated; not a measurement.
{"formula": "Ti4Rh5Ga", "space_group": "P4/mmm", "property": "relaxed structure and formation energy", "method": {"name": "r²SCAN", "program": "dft", "known_error": "On alloys and other crystals with few anions or none in our tests, it missed measured formation enthalpies by 0.05 eV per atom and volumes by 1.5% on average. Its competing phases and elements may have used any of our builds. Put on one zero, their energies agreed within 0.13 meV per atom in nine of ten, but about one magnetic run in fifty ended in another state."}, "notes": ["A learned potential took the relaxation's first steps, and DFT finished it. No distortion of lower symmetry was looked for, except any that an order of spins or orbitals brings, so the crystal may be unstable against one.", "The hull is built from a list of measured and predicted phases of these elements, in the same method. Most of those were relaxed by a learned potential and then loosely by DFT, which in a few left the potential's cell as it was.", "In our tests the cohesive energies of 22 transition metals missed by 0.4 eV per atom on average, and a compound carries its elements' errors in proportion.", "The states at the Fermi level are averaged over about 0.1 eV.", "A label such as Ti1 counts that element's sites, in the structure's order.", "The formation energy is relative to ω-Ti (lower in r²SCAN than its usual form), fcc Rh and α-Ga.", "Our list of phases has no other structure of this formula, so none was compared."], "structure": {"cell": {"a": 3.145, "c": 14.698}, "sites": [["Ti", "2g", 0, 0, 0.1001], ["Ti", "2g", 0, 0, 0.3043], ["Rh", "1c", 0.5, 0.5, 0], ["Rh", "2h", 0.5, 0.5, 0.2026], ["Rh", "2h", 0.5, 0.5, 0.4019], ["Ga", "1b", 0, 0, 0.5]], "relaxed_in": "r²SCAN", "before_relaxation": {"source": "a calculated one from the Alexandria database", "space_group": "P4/mmm", "cell": {"a": 3.163, "c": 14.825}, "sites": [["Ti", "2g", 0, 0, 0.1001], ["Ti", "2g", 0, 0, 0.3039], ["Rh", "1c", 0.5, 0.5, 0], ["Rh", "2h", 0.5, 0.5, 0.2024], ["Rh", "2h", 0.5, 0.5, 0.4014], ["Ga", "1b", 0, 0, 0.5]]}}, "values": {"formation_energy_eV_per_atom": -0.796, "energy_above_hull_meV_per_atom": 73, "cohesive_energy_eV_per_atom": 5.67, "band_gap_eV": 0.0, "states_at_fermi_level_per_eV_per_atom": 0.98, "unenhanced_sommerfeld_coefficient_mJ_per_K2_per_mol_of_atoms": 2.31, "density_g_per_cm3": 8.86, "volume_Å3_per_atom": 14.54, "magnetic_order": "none", "dimensions_of_bonding": 3, "is_polar": false, "nearest_neighbours_Å": {"Rh–Ga": 2.65, "Ti–Rh": 2.65}, "neighbours": {"Ti1": "8 Rh (4 at 2.67 and 4 at 2.69 Å) and 6 Ti (1 at 2.94, 1 at 3.00 and 4 at 3.15 Å)", "Ti2": "8 Rh (4 at 2.65 and 4 at 2.68 Å), 1 Ga at 2.88 Å and 5 Ti (1 at 3.00 and 4 at 3.15 Å)", "Rh1": "8 Ti at 2.67 Å and 2 Rh at 2.98 Å", "Rh2": "8 Ti (4 at 2.68 and 4 at 2.69 Å) and 6 Rh (1 at 2.93, 1 at 2.98 and 4 at 3.15 Å)", "Rh3": "4 Ti at 2.65 Å, 4 Ga at 2.65 Å and 2 Rh at 2.88 and 2.93 Å", "Ga": "8 Rh at 2.65 Å and 2 Ti at 2.88 Å"}, "shortest_distances_of_other_pairs_Å": {"Ga–Ga": 3.15}, "lowest_mixture_of_other_formulas": [{"formula": "TiRh", "space_group": "Cmcm", "share_of_atoms": 0.6, "formation_energy_eV_per_atom": -0.814, "structure_is_by_analogy": true}, {"formula": "Rh2TiGa", "space_group": "I4/mmm", "share_of_atoms": 0.4, "formation_energy_eV_per_atom": -0.951, "structure_is_from": "OQMD"}], "energy_above_that_mixture_meV_per_atom": 73}, "notes_on_the_results": {"notes": ["No lower state came from starting with parallel or opposed spins."]}, "run_times": {"relaxation_and_ground_state": ["The learned potential PET-MAD, first guess at the structure, which DFT may not use (10 atoms): 15 s on 4 vCPUs (Intel Xeon).", "r²SCAN single point, 17 runs (10 atoms): from 9 s (256 k-points, light settings) to 30 s (256 k-points, spin-polarised, light settings) on 4 vCPUs (AMD EPYC), summing to 5.4 min.", "r²SCAN single point, 3 runs (20 atoms, 128 k-points, spin-polarised, light settings): 12 to 15 s each on 16 vCPUs (AMD EPYC), summing to 39 s.", "r²SCAN relaxation, 2 runs (10 atoms): 12 s (288 k-points, 6 steps) and 13 s (676 k-points, 4 steps) on 16 vCPUs (AMD EPYC).", "r²SCAN single point with band energies (10 atoms, 324 k-points, bands at 162 k-points): 10 s on 16 vCPUs (AMD EPYC).", "Together these used 42 vCPU-minutes."]}}